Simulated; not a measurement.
{"formula": "Fe4CoAl5", "space_group": "P4/mmm", "property": "electron–phonon coupling and superconductivity", "method": {"name": "An attempt at harmonic phonons and their coupling to the electrons by linear response in r²SCAN, without spin–orbit coupling, and then at the isotropic Eliashberg equations, with an assumed μ* of 0.13, the conventional value (arXiv:cond-mat/9604124), which we take at the phonons' root mean square energy", "program": "dft", "known_error": "In our tests on 39 superconductors it gave 0.3 to 5.5 times the measured transition temperature, and typically 1.3 times, on 20 its λ was typically 1.5 times the value inferred from experiment, and a few metals that hardly superconduct, or don't, got transitions of up to 12 K."}, "notes": ["The DFT code relaxed the crystal again in r²SCAN, where its volume is 7.1% smaller, its cell's proportions change by 17% and its atoms move by up to 0.17 Å. Linear response gave its harmonic phonons and their coupling to the electrons, on a mesh that stands for a supercell 11 Å wide. The electrons' smearing of 0.4 eV, with which the phonons were calculated, can hide a weak charge-density wave. For the sums over the Fermi surface, the phonons and their coupling were interpolated onto a much denser mesh.", "Spin fluctuations are left out, and if they are strong here they would lower the transition, or remove it.", "The remaining notes are on the crystal's structure and ground state.", "r²SCAN puts the magnetic metals Cr, Fe and Co too low in energy beside many of their compounds, so one that has been made can seem unstable, most of all where that element is among its competing phases.", "r²SCAN can give a metal moments that are too large, or that the real one lacks, and can choose the wrong order."], "values": {"electron_phonon_coupling_lambda": null, "superconducting_temperature_K": null}, "structure": {"cell": {"a": 2.756, "c": 16.216}, "sites": [["Fe", "2g", 0, 0, 0.1924], ["Fe", "2g", 0, 0, 0.3973], ["Co", "1a", 0, 0, 0], ["Al", "1d", 0.5, 0.5, 0.5], ["Al", "2h", 0.5, 0.5, 0.0905], ["Al", "2h", 0.5, 0.5, 0.2947]], "relaxed_in": "r²SCAN", "starting_structure": "a calculated one from the Alexandria database"}, "ground_state": {"method": "r²SCAN", "program": "dft", "energy_above_hull_meV_per_atom": 15, "magnetic_order": "antiferromagnetic"}, "notes_on_the_results": {"notes": ["No value is given. The ground state has moments, which a run in PBEsol didn't keep, and this calculation is of the crystal without them.", "r²SCAN relaxes it to a rather different crystal. The run for the linear response has 5.2 times as many states at the Fermi level as the ground state's, so its coupling could be that of another state. Relaxed again, its volume is 7.1% smaller, its cell's proportions change by 17% and its atoms move by up to 0.17 Å. The run's numbers follow all the same. They may be far off.", "Coupling: λ = 0.35, with 1.14 states per eV per atom at r²SCAN's Fermi level. The phonons that couple have a logarithmic mean of 22.0 meV and a root mean square of 25.1 meV, so λ⟨ω²⟩ = 220 meV². That product goes inversely as the mass of the atoms that move, so it weighs light atoms most, and compares the strength of scattering only between crystals of like masses. The highest phonon is 50.7 meV.", "Phonons under 21.5 meV give half of λ. By wavevector, the 38% of the zone that couples most strongly gives half. The three lowest of the 30 branches give 39%. By the atoms that move, Fe gives 0.22, Co gives 0.03 and Al gives 0.10.", "Transition: the isotropic Eliashberg equations give 0.13 K with an assumed repulsion of μ* = 0.13 at the phonons' root mean square energy, 0.42 K with 0.10 and none down to 0.1 K with 0.16. McMillan's formula gives 0.14 K, and Allen and Dynes's 0.14 K.", "The anisotropic equations, which let the gap vary over the Fermi surface as it can in a clean crystal, and follow the density of states away from the Fermi level, give 0.24 K. At a quarter of that temperature, the middle 90% of the states at the Fermi level have gaps of 0.019 to 0.050 meV, a spread of 97% of their mean. With a transition under 1 K, that spread is unsure, and isn't among the values.", "The coupling makes the electrons 1 + λ = 1.35 times as heavy, and with that their heat capacity over the temperature is γ = 36.35 mJ/(mol K²) per formula unit. The bands alone give a plasma energy of E = 5.2 eV and a Fermi speed of v = 0.32 × 10⁶ m/s, in the mean over directions. Without defects, the London penetration depth is then ħc√(1 + λ)/E = 44 nm. Mitrović's fit gives a superconducting gap of Δ = 0.0193 meV for the isotropic transition, and so a coherence length of ħv/(πΔ(1 + λ)) = 2570 nm.", "With an eighth of the points on the mesh for the Fermi surface, λ comes out within 1%, and the transition within 0.1 K. The full mesh's density of states is within 3% of the converged one. The phonons' own mesh wasn't refined. At q = (0, 0, 0.5), q = (0.5, 0, 0.5) and q = (0.5, 0.5, 0.5) in the reciprocal axes of the cell that is given, where a distortion would double the primitive cell, the phonons are merely interpolated, so an instability there could be missed."]}, "run_times": {"this_property": ["r²SCAN single point, 2 runs (10 atoms): 8 s (64 k-points) and 12 s (864 k-points) on 4 vCPUs (Intel Xeon).", "r²SCAN relaxation (10 atoms, 392 k-points, 7 steps): 7 s on 16 vCPUs (Intel Xeon).", "r²SCAN relaxation (10 atoms, 324 k-points, 4 steps): 26 s on 4 vCPUs (Intel Xeon).", "r²SCAN DFPT electron–phonon coupling with its ground state, Boltzmann resistivity and Eliashberg equations (10 atoms, 432 k-points, 16-point q-mesh, 8,192-point fine k- and q-mesh): 22 min on 60 vCPUs (Intel Xeon).", "Together these used 22 vCPU-hours."]}}